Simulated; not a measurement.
{"formula": "Sc3RuGa3Sn2", "space_group": "P-62m", "property": "electric field gradients and quadrupole couplings", "method": {"name": "r²SCAN", "program": "dft", "known_error": "In our tests on 74 crystals, 83 quadrupole couplings of various elements lay typically 10% from the measured ones, and within 25% four times in five, though small ones can be far off."}, "notes": ["The gradients are for atoms at rest. Vzz is the tensor's principal value of largest size. A coupling is the size of eQVzz/h, for the isotope's tabulated quadrupole moment Q (Stone, IAEA, INDC(NDS)-0833, 2021).", "Spin–orbit coupling is left out, which can move the gradients at and beside Sn. In our tests it moved some heavy elements' by next to nothing, and Bi's in Bi₂Se₃ by over half."], "caution": "Some of these results are doubtful; see the notes after them.", "structure": {"cell": {"a": 6.989, "c": 4.174}, "sites": [["Sc", "3f", 0.3849, 0, 0], ["Ru", "1a", 0, 0, 0], ["Ga", "3g", 0.7752, 0, 0.5], ["Sn", "2d", "1/3", "2/3", 0.5]], "relaxed_in": "r²SCAN", "starting_structure": "a calculated one from the Alexandria database"}, "values": {"sites": {"Sc": {"Vzz_1e21_V_per_m2": -1.68, "asymmetry": 0.62, "isotope": "45Sc", "quadrupole_coupling_size_MHz": 8.95, "highest_NQR_line_MHz": 1.84}, "Ru": {"Vzz_1e21_V_per_m2": 1.6, "asymmetry": 0.0, "isotope": "101Ru", "quadrupole_coupling_size_MHz": 17.8, "highest_NQR_line_MHz": 5.34}, "Ga": {"Vzz_1e21_V_per_m2": -11.3, "asymmetry": 0.07, "Vzz_axis": "along c", "isotope": "69Ga", "quadrupole_coupling_size_MHz": 46.7, "highest_NQR_line_MHz": 23.3}, "Sn": {"Vzz_1e21_V_per_m2": -11.3, "asymmetry": 0.0}}}, "ground_state": {"method": "r²SCAN", "program": "dft", "energy_above_hull_meV_per_atom": 35, "magnetic_order": "none"}, "notes_on_the_results": {"notes": ["By Löwdin's projections, Ga's p orbital along the axis of Vzz holds 0.99 electrons, and the two across it 0.69 each on average. These counts move charge from anions to cations, so they compare only between sites with like neighbours, and to about 0.03 electron. In our tests such counts followed large changes of a gradient, but not always those of about 10%.", "At Sc, Ru and Sn, a coarser mesh of k-points may change the gradient by up to a quarter, or by 0.04 × 10²¹ V/m² where it is small."]}, "run_times": {"this_property": ["r²SCAN single point with electric field gradients (9 atoms, 2,880 k-points): 22 s on 16 vCPUs (AMD EPYC).", "r²SCAN single point with electric field gradients (9 atoms, 1,215 k-points): 35 s on 4 vCPUs (AMD EPYC).", "r²SCAN single point (9 atoms, 588 k-points): 30 s on 4 vCPUs (AMD EPYC).", "Together these used 10 vCPU-minutes."]}}